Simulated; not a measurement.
{"formula": "Ca2YCu2Al7", "space_group": "R-3m", "property": "orbital make-up of the electronic states", "method": {"name": "r²SCAN, with Löwdin's projections of the states", "program": "our DFT code", "known_error": "In our tests on 61 crystals, our DFT code and VASP agreed within 0.05 eV on a centre and 1 point on a share nine times in ten, but another choice of orbitals often changes a share by 10 to 60% of itself, and typically moves a centre by 0.1 eV, or by 0.3 for an early metal's d and 0.7 for a metal's p."}, "notes": ["Our DFT code projects the states on free atoms' orbitals, made orthogonal by Löwdin's method, and our own script averages over energy, so counts and shares are approximate.", "A shell's centre is the mean energy of the middle 80% of its filled states, over all its element's atoms, and its marks are the means around their 10% and 90% points. Its count includes its share of the bonds, so a formally empty shell has one too.", "Energies are from the Fermi level, and states are counted down to −12 eV, or −17 for Y 4d and Al 3p. A shell may have gaps between its marks, so its centre is a mean and needn't be a level. Weight in a distant band can pull a mark far out, and the centre too.", "Densities of states are of both spins, and are converged to about 5%, except beside narrow peaks and in dips. Those at the Fermi level are averaged over about 0.1 eV, so beside a steep edge they take in its tail.", "The rest of the states lies in shells that aren't named, such as most elements' outer s, or in no orbital, as between the atoms. Most metals' empty p shells aren't projected on, so their neighbours' counts and shares take in part of that weight.", "The empty d shell of Ca is projected on for the shares, and not for the counts.", "The d shells of Ca and Y are wide enough to take in part of the neighbours' states, so their weight in the filled states and at the Fermi level can be too high."], "structure": {"cell": {"a": 5.507, "c": 25.685}, "sites": [["Ca", "6c", 0, 0, 0.1426], ["Y", "3a", 0, 0, 0], ["Cu", "6c", 0, 0, 0.335], ["Al", "3b", 0, 0, 0.5], ["Al", "18h", 0.1649, 0.8351, 0.2568]], "relaxed_in": "r²SCAN", "starting_structure": "a calculated one from the Open Quantum Materials Database"}, "values": {"filled_shells": {"Y 4d": {"electrons_per_atom": 2.1, "centre_eV": -2.29, "lower_mark_eV": -6.1, "upper_mark_eV": -0.4}, "Cu 3d": {"electrons_per_atom": 9.7, "centre_eV": -3.84, "lower_mark_eV": -4.6, "upper_mark_eV": -2.8}, "Al 3p": {"electrons_per_atom": 2.6, "centre_eV": -3.13, "lower_mark_eV": -7.1, "upper_mark_eV": -0.7}}, "states_at_the_fermi_level_per_eV_per_atom": 0.36, "mean_states_per_eV_per_atom_in_ranges_from_the_fermi_level": {"−1.5 to 0 eV": 0.42, "−0.3 to 0 eV": 0.37, "0 to 0.3 eV": 0.43, "0 to 1.5 eV": 0.33}, "shares_at_the_fermi_level_percent": {"Al 3p": 44, "Ca 3d": 19, "Y 4d": 15, "Cu 3d": 3, "the rest": 18}, "states_at_the_fermi_level_per_eV_per_atom_of_its_element": {"Ca 3d": 0.42, "Y 4d": 0.66, "Cu 3d": 0.07, "Al 3p": 0.27}}, "ground_state": {"method": "r²SCAN", "program": "our DFT code", "energy_above_hull_meV_per_atom": 17, "magnetic_order": "none"}, "notes_on_the_results": {"notes": ["Within 1.5 eV of the Fermi level the density of states, per eV and atom and averaged over about 0.1 eV, is highest (0.57) at −1.45 eV. Within 1.5 eV of the Fermi level it is lowest (0.22) at +0.70 eV."]}, "run_times": {"this_property": ["Our DFT code, r²SCAN single point with density of states, 2 runs (12 atoms, 8×8×8 k-mesh, 14×14×14 k-mesh for the density of states): 24 to 26 s each on 16 vCPUs (AMD EPYC).", "Of these, the runs added for the analysis of the shells (methods run: r²SCAN) used 6.9 vCPU-minutes.", "Of these, the runs added for the analysis of the Fermi level (methods run: r²SCAN) used 6.4 vCPU-minutes.", "A calculation may also rest on runs that weren't added for it."]}}